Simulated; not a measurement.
{"material": "amorphous SiO₂/largely crystalline HfO₂ with an oxide layer of 75% Al and 25% Lu", "family": "dipole layers between amorphous silica and largely crystalline hafnia", "design": {"dopant": "Al", "codopant": "Lu", "share": 25}, "added_cations_1e14_per_cm2": {"Al": 5.44, "Lu": 1.81}, "method": "Learned potentials made this structure. NEP89 quenched the two films, and PET-MAD relaxed them, and then, with every mass set to 25 u, melted the middle of the stack at 5000 K, held it at 3200 K for 4.5 ps, cooled it to 1400 K in 9 ps and then to 100 K, and relaxed it. r²SCAN at 500 eV (PAW, Γ point, dipole correction) then relaxed it for up to 12 steps, towards 0.12 eV/Å. Atoms tagged 0 stayed where the potentials put them, and those tagged 2 moved as one body. The undoped stacks' and crystalline oxides' values were calculated beforehand in the DFT code, with the same PAW files. A threshold shift is the vacuum step of a blank, which is the same stack with a layer of HfO₂, less this stack's.", "check_against_measurements": "This method missed its check: for six elements, differences between mean shifts were 0.32 V off, where 0.25 was allowed and predicting no change gives 0.44. That supports a large change's direction, and not its size. The other quantities are unchecked. Measured with Al alone, in other stacks: +40 mV for each 10¹⁴/cm² (Suarez-Segovia et al., IEEE Electron Device Letters), and +0.12 V for 0.56 nm of its oxide (Zheng et al., IEEE Transactions on Electron Devices, 2022). No measured shift was compared for Lu.", "limits": "There is no silicon channel, gate metal or fixed charge, and the layer was put at the interface by hand. The potentials have no explicit long-range electrostatics. PET-MAD's energies favour large dipoles more than r²SCAN's do, so it probably exaggerates differences between layers. The slab's free faces can set its gap. The melt's height is fixed by an assumed volume for each oxide, which the added thickness mostly repeats.", "note": "This is one small glass. Its step scatters from glass to glass by 0.6 to 1.2 V, depending on the layer, so only the mean of many is a prediction. A state's shares are as the DFT code divides it among the atoms, and another division would give other shares.", "zero_of_the_shifts": "The blank only adds HfO₂ to HfO₂, which should shift nothing, yet its vacuum step lies 0.26 ± 0.05 V from that of the stack with no layer, for an unknown cause. So the zero of these shifts is unsure by about that much, and those from the blank were mostly more negative than the measured ones. This layer's mean shift is negative from the blank and positive from the stack with no layer, so the calculation doesn't show which way it moves a threshold.", "threshold_shift_of_all_cells_V": {"mean": -0.041, "standard_error": 0.077, "cells": 127, "mean_from_the_stack_with_no_layer": 0.223}, "r2SCAN": {"vacuum_step_hafnia_less_silica_eV": 0.502, "slab_gap_eV": 3.672, "highest_filled_state_shares": {"O": 0.95, "Si": 0.0, "Hf": 0.05, "Al": 0.0, "Lu": 0.0}, "lowest_empty_state_shares": {"O": 0.71, "Si": 0.23, "Hf": 0.02, "Al": 0.01, "Lu": 0.02}, "threshold_shift_V": -1.995, "largest_force_left_eV_per_angstrom": 0.212, "dopants": {"Al": {"effective_coordination_number": 4.11, "oxygen_bond_angstrom": 1.796, "share_of_its_oxygens_on_Si": 0.21, "share_of_its_oxygens_on_Hf": 0.63}, "Lu": {"effective_coordination_number": 4.28, "oxygen_bond_angstrom": 2.162, "share_of_its_oxygens_on_Si": 0.11, "share_of_its_oxygens_on_Hf": 0.56}}, "Si_O_Si_bridges": 46, "oxygens_on_one_Si": 4, "O_O_bonds": 0}, "HSE06_on_that_structure": {"vacuum_step_hafnia_less_silica_eV": 0.496, "slab_gap_eV": 4.61}, "structure_from_the_learned_potentials": {"cell_angstrom": [10.5, 10.5, 29.0], "elements": "O Si Si O O Si Si O O Si O O Si O O O O O Si O O O O O O O O O Si O O Si O O O Si Si O O O Si O O O Si O O Si O O Si Si Si O Si O O O O Si O O Si Si Si O Si Si O O O O Hf Hf O Hf Hf O O O Hf Hf O O O O O O O O O O Hf O O O Hf Hf Hf O O O O O O Hf O Hf O O O O O O O O O Hf Hf Hf O O O Hf O O O Hf O O Hf Hf Hf O O Hf O O Hf O O Hf O Hf O Al O O O Al O Al O O Lu O Lu Al O Al Al O O O", "tags": "10001011111010010011000010101010111011110000100001011100011010100010011012111211221212221212222112122111222112121122222121111112121121222211112211111111111111111111", "positions_angstrom": [[10.345, 0.066, 10.174], [2.773, 7.508, 6.222], [5.548, 6.995, 7.026], [3.584, 1.217, 7.967], [2.589, 1.99, 10.307], [3.217, 6.475, 8.733], [10.256, 4.826, 10.749], [4.157, 5.617, 15.586], [4.089, 10.331, 10.121], [4.454, 9.922, 11.646], [7.743, 2.646, 9.244], [2.497, 7.604, 7.822], [2.141, 0.767, 13.433], [8.548, 8.969, 6.064], [0.393, 4.509, 6.801], [10.034, 8.693, 12.083], [6.854, 7.806, 7.538], [10.115, 5.268, 9.164], [3.841, 1.327, 9.544], [4.516, 8.309, 11.722], [9.142, 8.653, 8.635], [6.147, 5.694, 6.265], [2.276, 0.732, 5.835], [8.913, 0.657, 7.602], [1.025, 3.879, 11.055], [10.33, 0.14, 5.457], [0.576, 0.325, 12.926], [8.212, 4.478, 7.508], [10.102, 10.277, 11.746], [4.796, 1.503, 5.685], [8.931, 4.234, 11.483], [2.027, 4.667, 6.755], [3.099, 6.549, 10.337], [8.629, 0.31, 12.247], [5.192, 2.142, 9.935], [0.05, 9.358, 9.055], [6.216, 3.28, 9.441], [3.264, 10.429, 12.605], [5.916, 0.003, 12.055], [1.986, 7.642, 12.375], [6.69, 4.342, 6.965], [7.545, 0.778, 5.341], [4.416, 7.71, 6.07], [2.776, 3.269, 6.345], [7.21, 0.778, 11.508], [5.593, 3.934, 8.108], [2.401, 5.958, 5.787], [9.656, 5.201, 7.616], [9.346, 6.672, 7.006], [7.167, 2.334, 11.904], [8.824, 0.057, 6.069], [2.398, 3.095, 11.504], [0.615, 7.667, 11.451], [0.879, 8.251, 9.952], [1.202, 10.078, 6.162], [2.55, 5.073, 8.243], [4.798, 6.534, 8.387], [10.496, 6.218, 11.53], [3.72, 3.969, 11.646], [6.364, 1.635, 6.098], [6.496, 4.453, 10.485], [6.475, 1.238, 7.68], [7.36, 3.97, 11.792], [3.366, 1.736, 6.452], [7.773, 1.135, 8.664], [0.888, 9.844, 7.753], [3.451, 7.11, 11.802], [8.456, 7.984, 7.33], [6.737, 3.186, 5.853], [3.878, 6.14, 13.036], [7.498, 0.249, 9.983], [1.851, 8.677, 5.569], [4.678, 3.738, 19.396], [4.601, 2.232, 23.233], [7.106, 3.407, 15.808], [7.971, 3.636, 19.433], [1.059, 9.2, 19.454], [2.85, 1.084, 23.657], [1.362, 4.488, 17.961], [1.886, 4.662, 15.064], [2.848, 10.149, 22.13], [6.353, 10.148, 22.128], [3.798, 8.168, 15.786], [4.6, 3.485, 21.651], [7.003, 10.343, 15.019], [6.353, 8.775, 23.598], [9.851, 8.774, 23.609], [8.111, 8.737, 21.647], [4.494, 3.302, 14.239], [2.848, 6.336, 23.658], [4.326, 5.33, 18.188], [4.601, 0.76, 21.842], [9.848, 4.894, 22.134], [8.1, 6.013, 21.838], [6.352, 1.083, 23.656], [2.799, 10.03, 19.997], [8.11, 10.468, 19.044], [4.6, 7.482, 23.23], [2.608, 6.752, 14.825], [1.092, 8.736, 21.647], [8.103, 3.487, 21.65], [9.955, 10.202, 19.986], [6.334, 4.663, 20.113], [5.817, 8.49, 17.808], [1.1, 0.764, 21.841], [2.847, 4.896, 22.136], [4.599, 6.01, 21.843], [2.294, 6.206, 18.667], [0.657, 7.325, 18.987], [6.352, 3.524, 23.604], [8.821, 8.918, 17.863], [8.102, 0.763, 21.838], [1.319, 9.422, 17.44], [1.074, 1.851, 18.017], [1.099, 3.485, 21.654], [2.846, 8.776, 23.598], [6.35, 6.335, 23.657], [8.102, 2.23, 23.232], [6.35, 4.897, 22.133], [7.306, 8.955, 16.43], [4.601, 8.735, 21.647], [3.72, 0.055, 17.456], [3.568, 7.767, 18.685], [4.571, 9.488, 19.094], [1.764, 6.567, 16.718], [8.85, 1.897, 18.614], [9.906, 4.184, 19.964], [8.102, 7.482, 23.229], [9.8, 0.808, 16.032], [9.846, 3.522, 23.608], [1.21, 3.294, 19.562], [8.08, 5.017, 16.218], [1.097, 7.483, 23.231], [2.677, 4.758, 20.069], [9.847, 6.331, 23.659], [9.851, 10.144, 22.132], [9.85, 1.079, 23.659], [1.098, 6.011, 21.843], [4.952, 6.838, 16.999], [6.322, 10.156, 19.974], [3.77, 2.738, 16.76], [10.488, 7.994, 16.595], [2.85, 3.525, 23.609], [1.099, 2.23, 23.236], [6.988, 0.264, 17.454], [2.574, 9.553, 16.097], [9.036, 8.57, 15.321], [9.895, 6.11, 16.021], [3.147, 2.32, 19.372], [0.652, 4.856, 16.355], [2.379, 0.464, 14.991], [9.99, 2.042, 17.154], [6.815, 6.77, 16.153], [9.852, 3.636, 16.407], [5.949, 1.864, 16.412], [8.0, 5.037, 18.099], [9.011, 10.46, 14.458], [3.505, 3.925, 15.478], [1.355, 8.404, 15.086], [2.856, 1.609, 17.764], [4.778, 4.455, 12.989], [6.108, 2.673, 18.524], [6.558, 4.689, 12.966], [2.128, 2.297, 12.913]]}, "structure_after_r2SCAN": {"cell_angstrom": [10.5, 10.5, 29.0], "elements": "O Si Si O O Si Si O O Si O O Si O O O O O Si O O O O O O O O O Si O O Si O O O Si Si O O O Si O O O Si O O Si O O Si Si Si O Si O O O O Si O O Si Si Si O Si Si O O O O Hf Hf O Hf Hf O O O Hf Hf O O O O O O O O O O Hf O O O Hf Hf Hf O O O O O O Hf O Hf O O O O O O O O O Hf Hf Hf O O O Hf O O O Hf O O Hf Hf Hf O O Hf O O Hf O O Hf O Hf O Al O O O Al O Al O O Lu O Lu Al O Al Al O O O", "tags": "10001011111010010011000010101010111011110000100001011100011010100010011012111211221212221212222112122111222112121122222121111112121121222211112211111111111111111111", "positions_angstrom": [[10.252, 0.041, 10.189], [2.773, 7.508, 6.222], [5.548, 6.995, 7.026], [3.584, 1.217, 7.967], [2.583, 2.296, 10.153], [3.217, 6.475, 8.733], [10.261, 4.939, 10.764], [3.841, 6.461, 15.61], [3.865, 10.496, 10.206], [4.274, 10.091, 11.716], [7.761, 2.64, 9.241], [2.497, 7.604, 7.822], [1.982, 1.064, 13.407], [8.548, 8.969, 6.064], [0.393, 4.509, 6.801], [10.148, 8.796, 12.183], [6.854, 7.806, 7.538], [10.115, 5.268, 9.164], [3.795, 1.453, 9.536], [4.382, 8.495, 11.705], [9.142, 8.653, 8.635], [6.147, 5.694, 6.265], [2.276, 0.732, 5.835], [8.913, 0.657, 7.602], [1.145, 4.193, 11.052], [10.33, 0.14, 5.457], [0.453, 0.697, 12.806], [8.212, 4.478, 7.508], [10.026, 10.347, 11.812], [4.796, 1.503, 5.685], [8.989, 4.225, 11.493], [2.027, 4.667, 6.755], [3.09, 6.625, 10.325], [8.489, 0.219, 12.244], [5.216, 2.153, 9.937], [0.05, 9.358, 9.055], [6.237, 3.29, 9.436], [3.115, 10.574, 12.73], [5.768, 0.154, 12.046], [1.975, 7.638, 12.411], [6.69, 4.342, 6.965], [7.545, 0.778, 5.341], [4.416, 7.71, 6.07], [2.776, 3.269, 6.345], [7.131, 0.77, 11.482], [5.593, 3.934, 8.108], [2.401, 5.958, 5.787], [9.656, 5.201, 7.616], [9.346, 6.672, 7.006], [7.268, 2.329, 11.959], [8.824, 0.057, 6.069], [2.474, 3.325, 11.426], [0.617, 7.744, 11.472], [0.898, 8.281, 9.958], [1.202, 10.078, 6.162], [2.55, 5.073, 8.243], [4.798, 6.534, 8.387], [10.335, 6.369, 11.495], [3.883, 4.036, 11.634], [6.364, 1.635, 6.098], [6.571, 4.459, 10.462], [6.475, 1.238, 7.68], [7.403, 3.989, 11.782], [3.366, 1.736, 6.452], [7.773, 1.135, 8.664], [0.888, 9.844, 7.753], [3.47, 7.18, 11.797], [8.456, 7.984, 7.33], [6.737, 3.186, 5.853], [4.076, 6.282, 12.934], [7.412, 0.252, 9.959], [1.851, 8.677, 5.569], [4.323, 4.614, 19.432], [4.236, 3.156, 23.247], [6.794, 4.33, 15.872], [7.591, 4.536, 19.447], [0.683, 10.029, 19.483], [2.484, 2.007, 23.671], [1.027, 5.372, 17.968], [1.565, 5.494, 15.09], [2.482, 11.073, 22.144], [5.988, 11.072, 22.142], [3.435, 8.973, 15.843], [4.235, 4.408, 21.665], [6.483, 11.455, 14.985], [5.987, 9.699, 23.612], [9.486, 9.698, 23.623], [7.746, 9.66, 21.66], [4.305, 3.907, 14.5], [2.483, 7.26, 23.672], [4.035, 6.191, 18.195], [4.235, 1.684, 21.856], [9.483, 5.818, 22.148], [7.735, 6.936, 21.852], [5.986, 2.007, 23.67], [2.422, 10.885, 19.993], [7.755, 11.364, 19.018], [4.235, 8.406, 23.244], [2.246, 7.553, 14.9], [0.727, 9.66, 21.66], [7.738, 4.41, 21.663], [9.566, 11.038, 19.975], [5.967, 5.563, 20.129], [5.454, 9.461, 17.74], [0.734, 1.687, 21.855], [2.482, 5.819, 22.15], [4.234, 6.934, 21.857], [1.988, 7.066, 18.664], [0.473, 8.12, 19.282], [5.987, 4.448, 23.618], [8.456, 9.839, 17.717], [7.737, 1.687, 21.852], [0.911, 10.158, 17.394], [0.692, 2.724, 18.038], [0.734, 4.409, 21.668], [2.481, 9.699, 23.612], [5.985, 7.258, 23.671], [7.737, 3.154, 23.246], [5.985, 5.82, 22.147], [6.905, 9.969, 16.362], [4.236, 9.659, 21.66], [3.31, 0.905, 17.522], [3.307, 8.608, 18.664], [4.22, 10.324, 19.172], [1.347, 7.445, 16.713], [8.486, 2.783, 18.596], [9.534, 5.059, 19.952], [7.737, 8.406, 23.243], [9.436, 1.848, 15.893], [9.481, 4.446, 23.622], [0.843, 4.199, 19.584], [7.758, 5.948, 16.265], [0.732, 8.407, 23.245], [2.329, 5.649, 20.077], [9.482, 7.254, 23.673], [9.485, 11.068, 22.146], [9.485, 2.003, 23.673], [0.733, 6.935, 21.857], [4.675, 7.705, 17.023], [5.98, 11.046, 19.969], [3.362, 3.62, 16.858], [10.036, 9.016, 16.286], [2.485, 4.449, 23.623], [0.734, 3.153, 23.25], [6.65, 1.201, 17.426], [2.318, 10.359, 16.252], [8.605, 9.755, 15.1], [9.524, 7.071, 15.937], [2.771, 3.194, 19.442], [0.308, 5.804, 16.387], [2.146, 1.07, 14.981], [9.625, 2.965, 17.154], [6.511, 7.717, 16.131], [9.5, 4.6, 16.467], [5.537, 2.795, 16.355], [7.621, 5.972, 18.138], [8.42, 11.725, 14.326], [3.192, 4.77, 15.527], [1.004, 9.168, 14.906], [2.476, 2.476, 17.857], [4.795, 4.654, 13.031], [5.754, 3.561, 18.554], [6.592, 4.655, 12.965], [2.139, 2.538, 12.793]]}, "run_times": ["melt and quench of 2 cells with the learned potential PET-MAD, 64 runs (164 atoms): 2,126 to 6,002 s each on 4 vCPUs (AMD EPYC, Intel Xeon).", "r²SCAN relaxation, 128 runs (164 atoms): 113 to 1,000 s each on 16 vCPUs (AMD EPYC, Intel Xeon).", "HSE06 single point, 4 runs (164 atoms): 379 to 558 s each on 16 vCPUs (AMD EPYC)."]}